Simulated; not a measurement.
{"material": "amorphous Si₆₀B₄₀ oxynitride with 50% N", "nominal_atomic_percent": {"B": 16.39, "N": 29.51, "O": 29.51, "Si": 24.59}, "how_its_cells_were_made": "The learned potential PET-MAD-S 1.6 cooled 6 melts of about 100 atoms (starting temperature 3700 to 4400 K) at 100 to 120 K/ps, with its pressure corrected to DFT's, to 45% of their starting temperature, and then to 300 K in a few ps. VASP, in r²SCAN+rVV10 without spin, then relaxed each glass's atoms and volume at 0 K. Springs kept the hot anions from pairing. So fast a quench leaves more disorder than a real glass has, and the composition may really crystallise or unmix.", "caution": "Some of these results are doubtful; see the notes after them.", "cell": "Number 4 of 6. One cell's values scatter about the glass's.", "atoms_in_the_cell": {"B": 17, "N": 29, "O": 30, "Si": 24}, "structure": {"method": "A learned potential's quench, last relaxed in r²SCAN+rVV10 by our DFT code.", "cubic_cell_side_angstrom": 10.84, "positions_angstrom": {"B": [[0.67, 2.31, 6.06], [5.9, 9.54, 7.68], [4.17, 0.85, 7.96], [0.35, 1.86, 10.71], [1.47, 4.57, 6.87], [8.56, 3.82, 7.29], [8.71, 7.44, 7.49], [1.17, 2.38, 1.94], [4.06, 5.57, 0.85], [2.82, 9.88, 4.48], [10.58, 6.61, 3.43], [8.03, 1.64, 6.13], [5.56, 0.5, 0.99], [9.83, 8.51, 5.46], [2.31, 0.38, 6.47], [7.59, 1.51, 3.77], [4.35, 9.65, 6.49]], "N": [[8.98, 9.56, 1.88], [0.92, 3.25, 7.14], [8.23, 1.68, 2.68], [3.55, 4.42, 0.07], [3.07, 10.04, 5.85], [4.81, 10.48, 7.59], [7.44, 7.91, 0.3], [10.1, 9.64, 4.87], [9.29, 7.21, 3.11], [7.57, 2.79, 6.88], [1.35, 2.63, 0.5], [8.86, 4.81, 6.29], [7.2, 6.59, 4.81], [0.72, 7.32, 2.63], [10.8, 3.09, 2.48], [6.43, 3.66, 9.72], [9.59, 7.42, 6.25], [5.51, 8.68, 6.5], [9.21, 3.76, 8.61], [8.05, 5.69, 10.37], [9.34, 7.76, 8.74], [10.27, 1.2, 0.8], [6.61, 10.4, 0.58], [1.01, 0.87, 6.03], [2.65, 9.87, 3.22], [0.02, 5.54, 4.42], [5.29, 5.93, 0.15], [9.14, 10.1, 10.01], [7.0, 1.43, 5.04]], "O": [[10.36, 9.99, 7.5], [0.65, 5.66, 7.04], [2.19, 7.83, 0.42], [8.71, 3.29, 0.49], [2.74, 4.78, 6.41], [0.12, 1.86, 9.36], [7.02, 6.01, 2.2], [8.78, 4.26, 3.71], [10.83, 2.83, 5.0], [6.79, 8.52, 2.87], [9.2, 1.03, 6.27], [4.83, 3.22, 6.35], [6.49, 4.09, 4.71], [5.42, 1.67, 0.33], [10.08, 7.44, 0.41], [2.93, 1.09, 7.44], [6.88, 9.48, 8.61], [0.89, 9.34, 9.52], [2.1, 1.53, 2.51], [7.24, 1.1, 9.31], [7.39, 7.09, 7.4], [1.25, 5.32, 0.96], [4.7, 1.82, 8.75], [4.65, 0.28, 2.0], [3.45, 6.22, 1.89], [2.6, 10.51, 0.52], [1.05, 4.36, 9.42], [4.37, 4.85, 8.44], [5.14, 5.95, 6.31], [0.35, 9.55, 1.15]], "Si": [[7.38, 9.15, 1.48], [1.86, 4.17, 10.82], [6.29, 2.89, 5.74], [10.2, 9.28, 8.91], [8.15, 4.05, 10.0], [10.4, 3.93, 3.89], [10.4, 10.76, 6.07], [10.15, 8.19, 1.91], [8.8, 7.21, 10.29], [7.84, 4.96, 4.85], [4.28, 4.7, 6.85], [7.58, 7.14, 3.26], [7.45, 10.42, 9.84], [9.38, 2.4, 1.68], [5.99, 2.04, 9.7], [0.07, 3.32, 8.63], [3.0, 0.19, 2.06], [4.98, 4.63, 9.91], [6.26, 7.12, 6.19], [6.85, 6.34, 0.62], [10.25, 5.85, 6.02], [1.89, 6.69, 1.57], [1.62, 9.29, 0.12], [9.8, 10.46, 0.73]]}}, "density": {"method": "The volume that VASP's r²SCAN+rVV10 gave after the learned potential's quench.", "known_error": "It was 4% from the measured density (root mean square) in 45 oxide glasses and dense films.", "g_per_cm3": 2.27}, "thermal_conductivity": {"method": "Calculated by the harmonic theory of Allen and Feldman, in r²SCAN+rVV10 without spin, by our plane-wave PAW DFT code. That relaxed the cell's atoms again at its volume, to 0.003 eV/Å, and found its force constants by perturbation theory, at 500 eV and Γ. They were interpolated to 4×4×4 wavevectors, with the long-ranged forces of the Born charges. A mode's diffusivity sums its couplings to the others by the heat flux, and we gave that sum's delta function a Gaussian's standard deviation of 1.9 meV, which is four spacings of the lower half of the modes. The modes have Bose–Einstein statistics, and the structure is frozen at every temperature. Anharmonicity, the long free paths of sound waves, any electrons' heat and a film's interfaces are left out.", "known_error": "It usually reads low, and it failed its check on films. For about 55 bulk oxide glasses at room temperature, it gave a median 0.8 of the measured value, and 0.65 to 1.1 for eight in ten. About a quarter of those were measured as diffusivities, which we multiplied by our own heat capacities. For 19 oxide and nitride films the median was 0.8 too, but that range was 0.5 to 1.6, and it predicted the changes between one laboratory's films no better than assuming none. In–Zn and In–Ga–Zn oxides read 0.45 to 0.75, and no oxide of Hf or Zr could be checked. Other temperatures are nearly unchecked, and the cold values can be much lower still, as Si₃N₄'s was at 100 K.", "at_300_k_w_per_m_k": 0.848, "along_x_y_and_z_at_300_k_w_per_m_k": [0.886, 0.871, 0.787], "by_temperature_w_per_m_k": {"100 K": 0.348, "150 K": 0.523, "200 K": 0.66, "250 K": 0.765, "300 K": 0.848, "400 K": 0.965, "500 K": 1.04, "600 K": 1.09}}, "dielectric_response": {"method": "Perturbation theory in r²SCAN+rVV10 by our DFT code, on a shifted 2×2×2 mesh, with the ions' part from the harmonic modes at Γ. One soft mode can dominate that part in a cell.", "known_error": "These weren't themselves checked against measurements. In 356 oxide cells both constants were a median 2% above those of a method in VASP, whose static constant erred by about 25% against measured oxides. That one was 1.6 to 1.8 times too high for five of nine films with much La or Zr, and only 0.4 to 0.6 of the four highest measured constants, those of Nb₂O₅, SrTa₂O₆, LaLuO₃ and a bismuth borate.", "electronic_dielectric_constant": 2.76, "static_dielectric_constant": 4.79, "mean_born_charges_e": {"B": 2.0, "N": -2.03, "O": -1.75, "Si": 3.22}}, "notes_on_the_results": {"caution": ["In this cell, as last relaxed in r²SCAN+rVV10 by our DFT code, boron has only two neighbours within 2 Å at 3 of 17 sites. The learned potential's fast quench often leaves such atoms, which a real glass needn't have. In r²SCAN+rVV10, cells with them typically have a harmonic mode at 1,800 to 2,100 cm⁻¹, which cells without them lack."]}, "run_times": ["r²SCAN+rVV10 relaxation, perturbation theory with a field and Allen–Feldman sums in our DFT code (100 atoms): 351 s on 16 vCPUs (AMD EPYC)."]}